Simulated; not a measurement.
{"formula": "KAg2InCl6", "space_group": "R3", "property": "band gap", "method": {"name": "HSE06, without phonons or spin–orbit coupling, but for the values that name the coupling", "program": "dft", "known_error": "In our tests on 80 compounds of Cu or Ag, HSE06 missed the measured gap by 0.35 eV on average, and was usually too narrow."}, "notes": ["Coordinates of k are in the reciprocal axes of the conventional cell."], "structure": {"cell": {"a": 6.871, "c": 18.81}, "sites": [["K", "3a", 0, 0, 0], ["Ag", "3a", 0, 0, 0.189], ["Ag", "3a", 0, 0, 0.7111], ["In", "3a", 0, 0, 0.5173], ["Cl", "9b", 0.0236, 0.3569, 0.1103], ["Cl", "9b", 0.0725, 0.7163, 0.2677]], "relaxed_in": "r²SCAN+rVV10", "starting_structure": "a calculated one from the Alexandria database"}, "values": {"band_gap_eV": 3.22, "gap_type": "indirect, but nearly direct", "valence_top_at": "zone-boundary point k = (0, 0.5, 1)", "conduction_bottom_at": "Γ", "least_direct_gap_eV": 3.23, "least_direct_gap_at": "Γ", "band_gap_with_spin_orbit_eV": 3.2}, "ground_state": {"method": "r²SCAN+rVV10", "program": "dft", "energy_above_hull_meV_per_atom": 35, "band_gap_eV": 2.23, "magnetic_order": "none"}, "notes_on_the_results": {"notes": ["The gap with spin–orbit coupling is HSE06's, less the 0.02 eV that the coupling takes from the gap in r²SCAN on this structure."]}, "run_times": {"this_property": ["HSE06 single point with band energies (10 atoms, 50 k-points, bands at 2 k-points): 44 s on 16 vCPUs (Intel Xeon).", "r²SCAN single point, 2 runs (10 atoms): 10 s (50 k-points) and 31 s (196 k-points) on 4 vCPUs (Intel Xeon).", "r²SCAN single point with band energies, 2 runs (10 atoms, 50 k-points): 14 s (bands at 10 k-points) and 19 s (bands at 41 k-points) on 4 vCPUs (Intel Xeon).", "r²SCAN+SOC single point with band energies (10 atoms, 50 k-points, with a search for the band edges over many further k-points): 35 s on 16 vCPUs (Intel Xeon).", "Together these used 26 vCPU-minutes.", "Of these, the runs added for a study of the band edges with spin–orbit coupling (methods run: r²SCAN, r²SCAN+SOC) used 14 vCPU-minutes.", "A calculation may also rest on runs that weren't added for it."]}}